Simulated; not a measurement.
{"formula": "FeSbO2F2", "space_group": "C2/c", "property": "lattice thermal conductivity", "of": {"temperature_K": 300}, "method": {"name": "the phonons' Boltzmann equation with three-phonon, four-phonon and isotope scattering but none by spins, and wave-like tunnelling between branches, on forces from r²SCAN+U", "program": "The DFT code, phono3py 4.13 and FourPhonon 1.3, with our own scripts for the force constants", "known_error": "In our test of r²SCAN near 300 K on 44 crystals that are bonded in three dimensions, it lay typically 13% above single crystals' measured values and 50% above polycrystals', and one in ten was off by a factor of 2. None of those was a metal or a magnet, or held hydrogen."}, "notes": ["The conductivity is a mean over directions, for the perfect lattice as it is at 0 K, whether or not that survives to this temperature.", "The force constants were fitted to the forces in 58 randomly displaced supercells, with Born charges found by perturbation theory with PBEsol+U, on the crystal as relaxed in that, with a U of 3.5 eV on Fe.", "The forces are those of the antiferromagnetic state that was calculated, at 0 K. Heat that the spins carry is left out, and so is their scattering of phonons. That scattering would lower the lattice's part, above all where the spins are disordered. In our test at 300 K, MnF₂, MnO and MnTe, and NiO and Fe₂O₃ with a U, came out at 0.7 to 1.4 times their measured conductivities, but Cr₂O₃ at 3.4 times.", "The strongest bonds set the cubic forces' share, which says little of a loosely held atom.", "The carriers' medians are weighted by the heat that each mode carries, and that of the free path needn't be the product of the other two. These medians follow whichever modes still carry the heat, so more scattering can raise them.", "Branches are counted from the lowest at each wavevector.", "The phonons' mesh has 810 wavevectors, and a listed mode's share of the heat is that of all its equivalent wavevectors together. The modes nearest Γ also stand for the longer waves that the mesh misses, so their shares, and those of the lowest frequencies, depend on the mesh.", "Tunnelling between branches is in the conductivity, and is left out of the shares of the heat and of the medians.", "The grains' walls are taken to scatter every phonon. The values by axis within one grain have the bulk crystal's tunnelling.", "The heat capacity and the diffusivity too are the vibrations' alone.", "Wavevectors q are in the reciprocal axes of the conventional cell.", "The values leave out spin–orbit coupling.", "The remaining notes are on the crystal's structure and ground state.", "In our tests on oxides, the gap in r²SCAN with a U missed measured ones by 0.5 eV on average, and was about as often too wide as too narrow.", "r²SCAN+U can choose the wrong magnetic order, or give one to a crystal that really has none."], "structure": {"cell": {"a": 11.918, "b": 4.987, "c": 5.514, "beta": 103.85}, "sites": [["Fe", "4c", 0.25, 0.25, 0], ["Sb", "4e", 0, 0.1835, 0.25], ["O", "8f", 0.0979, 0.0886, 0.9706], ["F", "8f", 0.1975, 0.4507, 0.6809]], "relaxed_in": "r²SCAN+U (U = 2.5 eV on Fe)", "starting_structure": "a measured one from the Crystallography Open Database"}, "values": {"conductivity_W_per_m_K": 6.2, "conductivity_by_axis_W_per_m_K": {"a": 7.9, "b": 4.7, "c": 6.6}, "principal_conductivities_W_per_m_K": [4.7, 5.8, 8.2], "isotopically_pure_conductivity_W_per_m_K": 6.3, "conductivity_in_100_nm_grains_W_per_m_K": 4.3, "conductivity_by_axis_within_one_100_nm_grain_W_per_m_K": {"a": 5.5, "b": 3.0, "c": 4.7}, "frequency_below_which_heat_is_carried_in_100_nm_grains_cm-1": {"50%": 84, "90%": 292}, "percent_of_heat_by_the_lowest_three_branches_in_100_nm_grains": 56, "lattice_thermal_diffusivity_mm2_per_s": 2.4, "isochoric_heat_capacity_MJ_per_m3_K": 2.55, "heat_carriers": {"median_free_path_nm": 30, "median_speed_km_per_s": 2.7, "median_lifetime_ps": 11, "percent_of_heat_capacity_that_carries_half_the_heat": 1.1}, "frequency_below_which_heat_is_carried_cm-1": {"50%": 61, "90%": 235}, "percent_of_heat_by_frequency_cm-1": {"0 to 50": 42, "50 to 100": 27, "100 to 150": 10, "150 to 200": 8, "200 to 250": 4, "250 to 300": 3, "300 to 350": 2, "over 350": 4}, "percent_of_heat_by_branch": {"1": 23, "2": 21, "3": 24, "4": 3, "5": 3, "6": 1, "7 to 36": 23}, "modes_that_carry_the_most_heat": [{"branch": 3, "at": "q = (0, 1/9, 0)", "equivalent_wavevectors": 2, "frequency_cm-1": 33, "speed_km_per_s": 4.2, "lifetime_ps": 65, "percent_of_heat": 2.7}, {"branch": 3, "at": "q = (0, 0, 1/9)", "equivalent_wavevectors": 2, "frequency_cm-1": 34, "speed_km_per_s": 5.1, "lifetime_ps": 46, "percent_of_heat": 2.4}, {"branch": 3, "at": "q = (1/5, 0, 0)", "equivalent_wavevectors": 2, "frequency_cm-1": 36, "speed_km_per_s": 6.3, "lifetime_ps": 37, "percent_of_heat": 2.3}, {"branch": 1, "at": "q = (0, 1/9, 1/9)", "equivalent_wavevectors": 4, "frequency_cm-1": 26, "speed_km_per_s": 2.6, "lifetime_ps": 91, "percent_of_heat": 2.3}, {"branch": 3, "at": "q = (1/5, 1/9, 0)", "equivalent_wavevectors": 4, "frequency_cm-1": 48, "speed_km_per_s": 5.2, "lifetime_ps": 23, "percent_of_heat": 2.2}, {"branch": 1, "at": "q = (0, 0, 1/9)", "equivalent_wavevectors": 2, "frequency_cm-1": 21, "speed_km_per_s": 3.0, "lifetime_ps": 89, "percent_of_heat": 1.7}, {"branch": 2, "at": "q = (1/5, 0, 0)", "equivalent_wavevectors": 2, "frequency_cm-1": 18, "speed_km_per_s": 3.2, "lifetime_ps": 98, "percent_of_heat": 1.6}, {"branch": 1, "at": "q = (1/5, 0, 0)", "equivalent_wavevectors": 2, "frequency_cm-1": 16, "speed_km_per_s": 2.9, "lifetime_ps": 110, "percent_of_heat": 1.5}], "heat_capacity_weighted_anharmonic_linewidth_percent_of_frequency": 2.1, "cubic_forces_at_classical_thermal_displacements_percent_of_harmonic": 16, "four_phonon_percent_of_heat_carrying_phonons_scattering": 6, "tunnelling_percent_of_conductivity": 6}, "ground_state": {"method": "r²SCAN+U", "program": "dft", "energy_above_hull_meV_per_atom": 0, "magnetic_order": "antiferromagnetic"}, "notes_on_the_results": {"notes": ["The direction of the lowest principal value lies along b.", "The conductivity would be 6% higher without four-phonon scattering, and unchanged in the relaxation-time approximation.", "Our own correction for the longest sound waves, which phono3py's mesh samples poorly, gives 12% of the conductivity.", "Tunnelling isn't calculated again for the mean values without four-phonon scattering, with one isotope of each element and in grains, but is held at 0.38 W/(m K).", "By the fitted force constants, the lowest optical mode at Γ is 94 cm⁻¹, moving the atoms mostly along c, with 42% of its kinetic energy on Sb, 30% on F and 25% on Fe; and the lowest mode of the waves that double the cell, at the zone-boundary point q = (1, 0, 0), is 62 cm⁻¹, moving the atoms mostly along c, with 83% of its kinetic energy on Sb.", "A separate calculation of its harmonic spectrum, by frozen waves, found no imaginary mode at its own wavevectors."]}, "run_times": {"this_property": ["Drawing of randomly displaced supercells: 1 s on 4 vCPUs (AMD EPYC).", "r²SCAN+U single point, 62 runs (spin-polarised): from 25 s (72 atoms, 8 k-points) to 2.0 min (120 atoms, 10 k-points) on 16 vCPUs (AMD EPYC), summing to 69 min.", "PBEsol+U single point (24 atoms, 32 k-points, spin-polarised): 13 s on 4 vCPUs (AMD EPYC).", "PBEsol+U single point (24 atoms, 140 k-points, spin-polarised): 14 s on 16 vCPUs (AMD EPYC).", "PBEsol+U relaxation (24 atoms, 32 k-points, spin-polarised, 6 steps): 14 s on 16 vCPUs (AMD EPYC).", "PBEsol+U single point with band energies, 3 runs (24 atoms, 140 k-points, spin-polarised): from 12 s (bands at 9 k-points) to 32 s (bands at 94 k-points) on 16 vCPUs (AMD EPYC), summing to 66 s.", "PBEsol+U DFPT permittivity and Born charges with their ground state (24 atoms, 80 k-points, 320-point k-mesh for the field's response in a reduced basis, spin-polarised): 6.7 min on 32 vCPUs (AMD EPYC).", "phono3py and FourPhonon, phonon Boltzmann transport with three-phonon scattering and randomly sampled four-phonon processes, after a fit of force constants to given forces (12 atoms, 810 three-phonon q-points): 8.5 min on 16 vCPUs (AMD EPYC).", "Together these used 25 vCPU-hours."]}}